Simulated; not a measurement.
{"series": "dissociative adsorption, as the crystal changes (reaction: AsH₂C(CH₃)₃(g) → AsHC(CH₃)₃* + H*; face: (111)B-2×2; cover of the other sites: none; at two atoms of one trimer (bare As and bare As))", "what_changes": "the crystal", "about": "These values are gathered from the members' own records, and the series may have further members that aren't given here. A pair of members is compared in the methods that have both. The methods disagree on it if two put it in opposite orders, each by more than any stated margin, and it's otherwise too close to tell if one is within that margin. Signs are counted likewise. A percentage is null where the mean size is within the margin. Agreement between methods doesn't show that they're right.", "quantities": [{"quantity": "the barrier from the lowest earlier minimum on the surface to the saddle, in eV", "methods_and_checks": ["Plane-wave PAW DFT on slabs in the DFT code, with no zero-point terms. A learned potential proposed the structures, r²SCAN+rVV10 converged them, and any other method is a single point on those. This sort of step missed our check against measurements. Against 3 measured activation energies of hydrides' and HCl's sticking on Si(001) and Ge(001), with zero-point terms added and the lowest of our mechanisms for each, r²SCAN+rVV10 was off by 0.33 eV on average (98% of their mean size), and too low in each. On the same structures the error was 0.26 eV (77%) in HSE06-D3(BJ), 0.21 eV (62%) in rev-vdW-DF2, 0.19 eV (57%) in RPBE. An apparent activation energy of sticking is only a rough measure of the saddle's energy from the gas. RPBE has no dispersion term, so can put a state that dispersion binds, as it does a large adsorbed molecule, far too high. The methods' agreement is therefore also counted without it."], "members": [{"member": "GaAs", "r²SCAN+rVV10": 1.95, "HSE06-D3(BJ)": 1.96, "rev-vdW-DF2": 1.77, "RPBE": 2.02}, {"member": "InAs", "r²SCAN+rVV10": 1.87, "HSE06-D3(BJ)": 1.99, "rev-vdW-DF2": 1.71, "RPBE": 1.72, "ωB97M-V": 2.38}], "agreement": {"margin": 0.03, "all methods but RPBE": {"on_each_member's_sign": {"agree": 2, "disagree": 0}, "on_each_pair's_order": {"agree": 0, "disagree": 0, "too_close_to_tell": 1}}, "all methods": {"on_each_member's_sign": {"agree": 2, "disagree": 0}, "on_each_pair's_order": {"agree": 0, "disagree": 0, "too_close_to_tell": 1}}, "HSE06-D3(BJ) against r²SCAN+rVV10": {"on_each_member's_sign": {"agree": 2, "disagree": 0}, "on_each_pair's_order": {"agree": 0, "disagree": 0, "too_close_to_tell": 1}, "mean_difference": 0.065, "mean_absolute_difference_as_percent_of_the_mean_size": 3.4, "mean_absolute_difference_in_changes_between_members_as_percent_of_their_mean_size": 137.5}, "rev-vdW-DF2 against r²SCAN+rVV10": {"on_each_member's_sign": {"agree": 2, "disagree": 0}, "on_each_pair's_order": {"agree": 1, "disagree": 0}, "mean_difference": -0.17, "mean_absolute_difference_as_percent_of_the_mean_size": 8.9, "mean_absolute_difference_in_changes_between_members_as_percent_of_their_mean_size": 25.0}, "RPBE against r²SCAN+rVV10": {"on_each_member's_sign": {"agree": 2, "disagree": 0}, "on_each_pair's_order": {"agree": 1, "disagree": 0}, "mean_difference": -0.04, "mean_absolute_difference_as_percent_of_the_mean_size": 5.8, "mean_absolute_difference_in_changes_between_members_as_percent_of_their_mean_size": 275.0}}}, {"quantity": "the largest rise on the whole way from the reactants to the products, any desorption included, in eV", "methods_and_checks": ["Plane-wave PAW DFT on slabs in the DFT code, with no zero-point terms. A learned potential proposed the structures, r²SCAN+rVV10 converged them, and any other method is a single point on those. This sort of step missed our check against measurements. Against 3 measured activation energies of hydrides' and HCl's sticking on Si(001) and Ge(001), with zero-point terms added and the lowest of our mechanisms for each, r²SCAN+rVV10 was off by 0.33 eV on average (98% of their mean size), and too low in each. On the same structures the error was 0.26 eV (77%) in HSE06-D3(BJ), 0.21 eV (62%) in rev-vdW-DF2, 0.19 eV (57%) in RPBE. An apparent activation energy of sticking is only a rough measure of the saddle's energy from the gas. RPBE has no dispersion term, so can put a state that dispersion binds, as it does a large adsorbed molecule, far too high. The methods' agreement is therefore also counted without it."], "members": [{"member": "GaAs", "r²SCAN+rVV10": 1.95, "HSE06-D3(BJ)": 1.96, "rev-vdW-DF2": 1.77, "RPBE": 2.3}, {"member": "InAs", "r²SCAN+rVV10": 1.87, "HSE06-D3(BJ)": 1.99, "rev-vdW-DF2": 1.71, "RPBE": 1.97, "ωB97M-V": 2.38}], "agreement": {"margin": 0.03, "all methods but RPBE": {"on_each_member's_sign": {"agree": 2, "disagree": 0}, "on_each_pair's_order": {"agree": 0, "disagree": 0, "too_close_to_tell": 1}}, "all methods": {"on_each_member's_sign": {"agree": 2, "disagree": 0}, "on_each_pair's_order": {"agree": 0, "disagree": 0, "too_close_to_tell": 1}}, "HSE06-D3(BJ) against r²SCAN+rVV10": {"on_each_member's_sign": {"agree": 2, "disagree": 0}, "on_each_pair's_order": {"agree": 0, "disagree": 0, "too_close_to_tell": 1}, "mean_difference": 0.065, "mean_absolute_difference_as_percent_of_the_mean_size": 3.4, "mean_absolute_difference_in_changes_between_members_as_percent_of_their_mean_size": 137.5}, "rev-vdW-DF2 against r²SCAN+rVV10": {"on_each_member's_sign": {"agree": 2, "disagree": 0}, "on_each_pair's_order": {"agree": 1, "disagree": 0}, "mean_difference": -0.17, "mean_absolute_difference_as_percent_of_the_mean_size": 8.9, "mean_absolute_difference_in_changes_between_members_as_percent_of_their_mean_size": 25.0}, "RPBE against r²SCAN+rVV10": {"on_each_member's_sign": {"agree": 2, "disagree": 0}, "on_each_pair's_order": {"agree": 1, "disagree": 0}, "mean_difference": 0.225, "mean_absolute_difference_as_percent_of_the_mean_size": 11.8, "mean_absolute_difference_in_changes_between_members_as_percent_of_their_mean_size": 312.5}}}, {"quantity": "the saddle's energy from the gas, in eV", "methods_and_checks": ["Plane-wave PAW DFT on slabs in the DFT code, with no zero-point terms. A learned potential proposed the structures, r²SCAN+rVV10 converged them, and any other method is a single point on those. This sort of step missed our check against measurements. Against 3 measured activation energies of hydrides' and HCl's sticking on Si(001) and Ge(001), with zero-point terms added and the lowest of our mechanisms for each, r²SCAN+rVV10 was off by 0.33 eV on average (98% of their mean size), and too low in each. On the same structures the error was 0.26 eV (77%) in HSE06-D3(BJ), 0.21 eV (62%) in rev-vdW-DF2, 0.19 eV (57%) in RPBE. An apparent activation energy of sticking is only a rough measure of the saddle's energy from the gas. RPBE has no dispersion term, so can put a state that dispersion binds, as it does a large adsorbed molecule, far too high. The methods' agreement is therefore also counted without it."], "members": [{"member": "GaAs", "r²SCAN+rVV10": 1.53, "HSE06-D3(BJ)": 1.33, "rev-vdW-DF2": 1.39, "RPBE": 2.3}, {"member": "InAs", "r²SCAN+rVV10": 1.43, "HSE06-D3(BJ)": 1.32, "rev-vdW-DF2": 1.28, "RPBE": 1.97, "ωB97M-V": 1.84}], "agreement": {"margin": 0.03, "all methods but RPBE": {"on_each_member's_sign": {"agree": 2, "disagree": 0}, "on_each_pair's_order": {"agree": 0, "disagree": 0, "too_close_to_tell": 1}}, "all methods": {"on_each_member's_sign": {"agree": 2, "disagree": 0}, "on_each_pair's_order": {"agree": 0, "disagree": 0, "too_close_to_tell": 1}}, "HSE06-D3(BJ) against r²SCAN+rVV10": {"on_each_member's_sign": {"agree": 2, "disagree": 0}, "on_each_pair's_order": {"agree": 0, "disagree": 0, "too_close_to_tell": 1}, "mean_difference": -0.155, "mean_absolute_difference_as_percent_of_the_mean_size": 10.5, "mean_absolute_difference_in_changes_between_members_as_percent_of_their_mean_size": 90.0}, "rev-vdW-DF2 against r²SCAN+rVV10": {"on_each_member's_sign": {"agree": 2, "disagree": 0}, "on_each_pair's_order": {"agree": 1, "disagree": 0}, "mean_difference": -0.145, "mean_absolute_difference_as_percent_of_the_mean_size": 9.8, "mean_absolute_difference_in_changes_between_members_as_percent_of_their_mean_size": 10.0}, "RPBE against r²SCAN+rVV10": {"on_each_member's_sign": {"agree": 2, "disagree": 0}, "on_each_pair's_order": {"agree": 1, "disagree": 0}, "mean_difference": 0.655, "mean_absolute_difference_as_percent_of_the_mean_size": 44.3, "mean_absolute_difference_in_changes_between_members_as_percent_of_their_mean_size": 230.0}}}, {"quantity": "the adsorption energy, in eV", "methods_and_checks": ["Plane-wave PAW DFT on slabs in the DFT code, with no zero-point terms. A learned potential proposed the structures, r²SCAN+rVV10 converged them, and any other method is a single point on those. This sort of step missed our check against measurements. Against 3 measured activation energies of hydrides' and HCl's sticking on Si(001) and Ge(001), with zero-point terms added and the lowest of our mechanisms for each, r²SCAN+rVV10 was off by 0.33 eV on average (98% of their mean size), and too low in each. On the same structures the error was 0.26 eV (77%) in HSE06-D3(BJ), 0.21 eV (62%) in rev-vdW-DF2, 0.19 eV (57%) in RPBE. An apparent activation energy of sticking is only a rough measure of the saddle's energy from the gas. RPBE has no dispersion term, so can put a state that dispersion binds, as it does a large adsorbed molecule, far too high. The methods' agreement is therefore also counted without it."], "members": [{"member": "GaAs", "r²SCAN+rVV10": -0.41, "HSE06-D3(BJ)": -0.63, "rev-vdW-DF2": -0.38, "RPBE": 0.28}, {"member": "InAs", "r²SCAN+rVV10": -0.45, "HSE06-D3(BJ)": -0.67, "rev-vdW-DF2": -0.43, "RPBE": 0.24, "ωB97M-V": -0.54}], "agreement": {"margin": 0.03, "all methods but RPBE": {"on_each_member's_sign": {"agree": 2, "disagree": 0}, "on_each_pair's_order": {"agree": 1, "disagree": 0}}, "all methods": {"on_each_member's_sign": {"agree": 0, "disagree": 2}, "on_each_pair's_order": {"agree": 1, "disagree": 0}}, "HSE06-D3(BJ) against r²SCAN+rVV10": {"on_each_member's_sign": {"agree": 2, "disagree": 0}, "on_each_pair's_order": {"agree": 1, "disagree": 0}, "mean_difference": -0.22, "mean_absolute_difference_as_percent_of_the_mean_size": 51.2, "mean_absolute_difference_in_changes_between_members_as_percent_of_their_mean_size": 0.0}, "rev-vdW-DF2 against r²SCAN+rVV10": {"on_each_member's_sign": {"agree": 2, "disagree": 0}, "on_each_pair's_order": {"agree": 1, "disagree": 0}, "mean_difference": 0.025, "mean_absolute_difference_as_percent_of_the_mean_size": 5.8, "mean_absolute_difference_in_changes_between_members_as_percent_of_their_mean_size": 25.0}, "RPBE against r²SCAN+rVV10": {"on_each_member's_sign": {"agree": 0, "disagree": 2}, "on_each_pair's_order": {"agree": 1, "disagree": 0}, "mean_difference": 0.69, "mean_absolute_difference_as_percent_of_the_mean_size": 160.5, "mean_absolute_difference_in_changes_between_members_as_percent_of_their_mean_size": 0.0}}}, {"quantity": "the reaction energy, in eV", "methods_and_checks": ["Plane-wave PAW DFT on slabs in the DFT code, with no zero-point terms. A learned potential proposed the structures, r²SCAN+rVV10 converged them, and any other method is a single point on those. This sort of step missed our check against measurements. Against 3 measured activation energies of hydrides' and HCl's sticking on Si(001) and Ge(001), with zero-point terms added and the lowest of our mechanisms for each, r²SCAN+rVV10 was off by 0.33 eV on average (98% of their mean size), and too low in each. On the same structures the error was 0.26 eV (77%) in HSE06-D3(BJ), 0.21 eV (62%) in rev-vdW-DF2, 0.19 eV (57%) in RPBE. An apparent activation energy of sticking is only a rough measure of the saddle's energy from the gas. RPBE has no dispersion term, so can put a state that dispersion binds, as it does a large adsorbed molecule, far too high. The methods' agreement is therefore also counted without it."], "members": [{"member": "GaAs", "r²SCAN+rVV10": -0.44, "HSE06-D3(BJ)": -0.73, "rev-vdW-DF2": -0.37, "RPBE": 0.45}, {"member": "InAs", "r²SCAN+rVV10": -0.62, "HSE06-D3(BJ)": -0.92, "rev-vdW-DF2": -0.51, "RPBE": 0.37, "ωB97M-V": -0.76}], "agreement": {"margin": 0.03, "all methods but RPBE": {"on_each_member's_sign": {"agree": 2, "disagree": 0}, "on_each_pair's_order": {"agree": 1, "disagree": 0}}, "all methods": {"on_each_member's_sign": {"agree": 0, "disagree": 2}, "on_each_pair's_order": {"agree": 1, "disagree": 0}}, "HSE06-D3(BJ) against r²SCAN+rVV10": {"on_each_member's_sign": {"agree": 2, "disagree": 0}, "on_each_pair's_order": {"agree": 1, "disagree": 0}, "mean_difference": -0.295, "mean_absolute_difference_as_percent_of_the_mean_size": 55.7, "mean_absolute_difference_in_changes_between_members_as_percent_of_their_mean_size": 5.6}, "rev-vdW-DF2 against r²SCAN+rVV10": {"on_each_member's_sign": {"agree": 2, "disagree": 0}, "on_each_pair's_order": {"agree": 1, "disagree": 0}, "mean_difference": 0.09, "mean_absolute_difference_as_percent_of_the_mean_size": 17.0, "mean_absolute_difference_in_changes_between_members_as_percent_of_their_mean_size": 22.2}, "RPBE against r²SCAN+rVV10": {"on_each_member's_sign": {"agree": 0, "disagree": 2}, "on_each_pair's_order": {"agree": 1, "disagree": 0}, "mean_difference": 0.94, "mean_absolute_difference_as_percent_of_the_mean_size": 177.4, "mean_absolute_difference_in_changes_between_members_as_percent_of_their_mean_size": 55.6}}}]}